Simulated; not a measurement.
{"formula": "V2WIr5", "space_group": "Pbam", "property": "optical response and colour of a metal", "method": {"name": "r²SCAN", "program": "dft", "known_error": "In our tests on 21 metals, its reflectance near 633 nm missed the measured one by 4 percentage points in the median, but by 19 to 28 in copper, TiN and AuAl₂, and in an earlier test by 38 in VN."}, "notes": ["The spectrum is that of independent particles, without local fields or spin–orbit coupling. The free electrons' damping isn't calculated, but taken as 0.1 eV. The transitions between bands are smeared by 0.1 eV, and their lifetimes, which would smooth peaks and dips, are left out.", "A reflectance is a flat surface's at normal incidence, and the colour is that of its mirror reflection in daylight. They and ε are means over polarisations. The film is free-standing and has that mean ε, and the sunlight is AM1.5G. The sphere is far smaller than the wavelength, and a value for a range is a mean over photon energy.", "The lowest plasmon is taken as the first energy at which ε₁ rises through zero with an ε₂ under 2, or under 5 if that zero is sharp."], "structure": {"cell": {"a": 5.423, "b": 10.851, "c": 3.829}, "sites": [["V", "4g", 0.2378, 0.3716, 0], ["W", "2b", 0, 0, 0.5], ["Ir", "2d", 0, 0.5, 0.5], ["Ir", "4g", 0.2458, 0.1244, 0], ["Ir", "4h", 0.0069, 0.7507, 0.5]], "relaxed_in": "r²SCAN", "starting_structure": "a calculated one from the Alexandria database"}, "values": {"unscreened_plasma_energy_of_free_electrons_eV": 4.5, "least_unscreened_plasma_energy_over_polarisations_eV": 3.85, "polarisation_of_plasmon_and_onset": "along c", "lowest_plasmon_eV": null, "interband_onset_eV": null, "reflectance_percent": {"450 nm": 63, "550 nm": 63, "633 nm": 65, "650 nm": 65}, "permittivity_at_633_nm": {"ε1": -4.0, "ε2": 37}, "interband_ε2": {"0.5 eV": 97, "0.75 eV": 97, "1 eV": 86, "1.25 eV": 62, "1.5 eV": 48, "2 eV": 36, "3 eV": 30, "5 eV": 10}, "plasmonic_quality_−ε1/ε2_at_633_nm": 0.11, "colour_CIELAB": {"L*": 83, "a*": 1, "b*": 0, "C*": 1}, "sunlight_absorbed_by_an_opaque_piece_percent": 32, "daylight_through_a_10_nm_film_percent": 11, "width_of_hyperbolic_range_eV": 0.0, "absorption_of_a_small_sphere_in_water_um2_per_um3": {"400 to 700 nm": 7.8, "700 to 1350 nm": 2.6}, "mean_interband_ε2_from_800_to_2500_nm": 78}, "ground_state": {"method": "r²SCAN", "program": "dft", "energy_above_hull_meV_per_atom": 61, "magnetic_order": "none"}, "notes_on_the_results": {"notes": ["The free electrons' plasma energy is 4.50 eV (4.2 along a, 3.9 along b and 5.3 along c). The plasmon is given for light polarised along c, where the crystal conducts best. That polarisation's ε₁ first rises through zero at 0.62 eV, but with an ε₂ of 89 that is too damped to count as a plasmon. That polarisation has no plasmon up to 24 eV.", "For light polarised along c, the ε₂ of the transitions between bands is already over 1 at 0.3 eV, the lowest energy that is looked at, so no onset is given.", "The absorption of a small sphere of it in water has no strong, clear peak between 0.5 and 5 eV, but rises to 45 μm² per μm³ by 5 eV. The sphere's plasmon needs ε₁ near −3.5 and a small ε₂.", "From 0.43 eV to 0.61 eV, ε₁ is negative for one polarisation and positive for another, and that is the widest of several such stretches. But to count as hyperbolic it has to be larger in size than ε₂ in both, and no such range is 0.05 eV wide. Within that stretch it comes nearest at 0.54 eV, where ε is 11 + 118i along a, 20 + 122i along b and −19 + 93i along c."]}, "run_times": {"this_property": ["r²SCAN single point with independent-particle optics (16 atoms, 252 k-points, 126-point k-mesh for the optics, 280 bands, k·p interpolation between the k-points): 8.7 min on 4 vCPUs (Intel Xeon)."]}}